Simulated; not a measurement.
{"series": "Atoms on a site of W, beside F on a site of S, in monolayer WS₂", "what_changes": "what is put in", "about": "These values are gathered from the members' own records, and the series may have further members that aren't given here. A pair of members is compared in the methods that have both. The methods disagree on it if two put it in opposite orders, each by more than any stated margin, and it's otherwise too close to tell if one is within that margin. Signs are counted likewise. A percentage is null where the mean size is within the margin. Agreement between methods doesn't show that they're right.", "quantities": [{"quantity": "the neutral defect's formation energy, with every element from its own phase, in eV", "methods_and_checks": ["Plane-wave DFT, of single defects or pairs in free-standing monolayers, in cells of 72 to 252 sites at Γ, with no spin–orbit coupling. Each charge's lowest shape and spin was searched for, and charged cells are corrected to a lone defect. HSE06, r²SCAN+rVV10 and rev-vdW-DF2 are relaxed on their own lattices. The screened hybrid, whose exact exchange follows the sheet's screening, is a single point on HSE06's structure. X_Y is X on a site of Y, v a vacancy, ad an adatom and i an interstitial. The levels missed their lab check, by about 15% of the gap against 12 that were measured on substrates, and ordered those no better than chance. HSE06's type of doping was right in 24 of 26 cases. No formation energy was checked against a measurement."], "members": [{"member": "V_W–F_S", "note": "Its reservoir is a metal that HSE06 suits poorly.", "HSE06": -1.7, "r²SCAN+rVV10": -2.06, "rev-vdW-DF2": -1.75}, {"member": "Nb_W–F_S", "HSE06": -2.39, "r²SCAN+rVV10": -2.71, "rev-vdW-DF2": -2.32}], "agreement": {"margin": 0.1, "all methods": {"on_each_member's_sign": {"agree": 2, "disagree": 0}, "on_each_pair's_order": {"agree": 1, "disagree": 0}}, "r²SCAN+rVV10 against HSE06": {"on_each_member's_sign": {"agree": 2, "disagree": 0}, "on_each_pair's_order": {"agree": 1, "disagree": 0}, "mean_difference": -0.34, "mean_absolute_difference_as_percent_of_the_mean_size": 16.6, "mean_absolute_difference_in_changes_between_members_as_percent_of_their_mean_size": 5.8}, "rev-vdW-DF2 against HSE06": {"on_each_member's_sign": {"agree": 2, "disagree": 0}, "on_each_pair's_order": {"agree": 1, "disagree": 0}, "mean_difference": 0.01, "mean_absolute_difference_as_percent_of_the_mean_size": 2.9, "mean_absolute_difference_in_changes_between_members_as_percent_of_their_mean_size": 17.4}}}, {"quantity": "the (+1/0) level, in eV above the middle of each method's own gap", "methods_and_checks": ["Plane-wave DFT, of single defects or pairs in free-standing monolayers, in cells of 72 to 252 sites at Γ, with no spin–orbit coupling. Each charge's lowest shape and spin was searched for, and charged cells are corrected to a lone defect. HSE06, r²SCAN+rVV10 and rev-vdW-DF2 are relaxed on their own lattices. The screened hybrid, whose exact exchange follows the sheet's screening, is a single point on HSE06's structure. X_Y is X on a site of Y, v a vacancy, ad an adatom and i an interstitial. The levels missed their lab check, by about 15% of the gap against 12 that were measured on substrates, and ordered those no better than chance. HSE06's type of doping was right in 24 of 26 cases. No formation energy was checked against a measurement."], "members": [{"member": "V_W–F_S", "note": "HSE06's gap is 2.36 eV.", "HSE06": -1.33, "screened hybrid": -1.33, "r²SCAN+rVV10": -1.26}, {"member": "Nb_W–F_S", "note": "HSE06's gap is 2.36 eV. The defect overlaps its images, so this value depends on the cell's size.", "HSE06": -1.45, "screened hybrid": -1.4}], "agreement": {"margin": 0.1, "all methods": {"on_each_member's_sign": {"agree": 2, "disagree": 0}, "on_each_pair's_order": {"agree": 0, "disagree": 0, "too_close_to_tell": 1}}, "screened hybrid against HSE06": {"on_each_member's_sign": {"agree": 2, "disagree": 0}, "on_each_pair's_order": {"agree": 0, "disagree": 0, "too_close_to_tell": 1}, "mean_difference": 0.025, "mean_absolute_difference_as_percent_of_the_mean_size": 1.8, "mean_absolute_difference_in_changes_between_members_as_percent_of_their_mean_size": 41.7}}}, {"quantity": "the (0/-1) level, in eV above the middle of each method's own gap", "methods_and_checks": ["Plane-wave DFT, of single defects or pairs in free-standing monolayers, in cells of 72 to 252 sites at Γ, with no spin–orbit coupling. Each charge's lowest shape and spin was searched for, and charged cells are corrected to a lone defect. HSE06, r²SCAN+rVV10 and rev-vdW-DF2 are relaxed on their own lattices. The screened hybrid, whose exact exchange follows the sheet's screening, is a single point on HSE06's structure. X_Y is X on a site of Y, v a vacancy, ad an adatom and i an interstitial. The levels missed their lab check, by about 15% of the gap against 12 that were measured on substrates, and ordered those no better than chance. HSE06's type of doping was right in 24 of 26 cases. No formation energy was checked against a measurement."], "members": [{"member": "V_W–F_S", "note": "HSE06's gap is 2.36 eV.", "HSE06": 0.48, "screened hybrid": 0.67, "r²SCAN+rVV10": 0.75, "rev-vdW-DF2": 0.89}, {"member": "Nb_W–F_S", "note": "HSE06's gap is 2.36 eV.", "HSE06": 0.98, "screened hybrid": 1.02, "r²SCAN+rVV10": 1.02, "rev-vdW-DF2": 1.0}], "agreement": {"margin": 0.1, "all methods": {"on_each_member's_sign": {"agree": 2, "disagree": 0}, "on_each_pair's_order": {"agree": 1, "disagree": 0}}, "screened hybrid against HSE06": {"on_each_member's_sign": {"agree": 2, "disagree": 0}, "on_each_pair's_order": {"agree": 1, "disagree": 0}, "mean_difference": 0.115, "mean_absolute_difference_as_percent_of_the_mean_size": 15.8, "mean_absolute_difference_in_changes_between_members_as_percent_of_their_mean_size": 30.0}, "r²SCAN+rVV10 against HSE06": {"on_each_member's_sign": {"agree": 2, "disagree": 0}, "on_each_pair's_order": {"agree": 1, "disagree": 0}, "mean_difference": 0.155, "mean_absolute_difference_as_percent_of_the_mean_size": 21.2, "mean_absolute_difference_in_changes_between_members_as_percent_of_their_mean_size": 46.0}, "rev-vdW-DF2 against HSE06": {"on_each_member's_sign": {"agree": 2, "disagree": 0}, "on_each_pair's_order": {"agree": 1, "disagree": 0}, "mean_difference": 0.215, "mean_absolute_difference_as_percent_of_the_mean_size": 29.5, "mean_absolute_difference_in_changes_between_members_as_percent_of_their_mean_size": 78.0}}}]}